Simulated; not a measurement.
{"formula": "VNi3Pd2", "space_group": "Cmmm", "property": "orbital make-up of the electronic states", "method": {"name": "r²SCAN, with Löwdin's projections of the states", "program": "our DFT code", "known_error": "In our tests on 61 crystals, our DFT code and VASP agreed within 0.05 eV on a centre and 1 point on a share nine times in ten, but another choice of orbitals often changes a share by 10 to 60% of itself, and typically moves a centre by 0.1 eV, or by 0.3 for an early metal's d and 0.7 for a metal's p."}, "notes": ["Our DFT code projects the states on free atoms' orbitals, made orthogonal by Löwdin's method, and our own script averages over energy, so counts and shares are approximate.", "A shell's centre is the mean energy of the middle 80% of its filled states, over all its element's atoms, and its marks are the means around their 10% and 90% points. Its count includes its share of the bonds, so a formally empty shell has one too.", "Energies are from the Fermi level, and states are counted down to −12 eV, or −17 for V 3d. A shell may have gaps between its marks, so its centre is a mean and needn't be a level. Weight in a distant band can pull a mark far out, and the centre too.", "Densities of states are of both spins, and are converged to about 5%, except beside narrow peaks and in dips. Those at the Fermi level are averaged over about 0.1 eV, so beside a steep edge they take in its tail.", "The rest of the states lies in shells that aren't named, such as most elements' outer s, or in no orbital, as between the atoms. Most metals' empty p shells aren't projected on, so their neighbours' counts and shares take in part of that weight."], "caution": "The crystal's structure or ground state is in some doubt; see the notes after the results.", "structure": {"cell": {"a": 3.71, "b": 10.99, "c": 3.619}, "sites": [["V", "2a", 0, 0, 0], ["Ni", "2c", 0.5, 0, 0.5], ["Ni", "4j", 0, 0.1586, 0.5], ["Pd", "4i", 0, 0.3395, 0]], "relaxed_in": "r²SCAN", "starting_structure": "a calculated one from the Alexandria database"}, "values": {"filled_shells": {"V 3d": {"electrons_per_atom": 3.8, "centre_eV": -2.64, "lower_mark_eV": -5.0, "upper_mark_eV": -0.6}, "Ni 3d": {"electrons_per_atom": 8.8, "centre_eV": -1.82, "lower_mark_eV": -3.9, "upper_mark_eV": -0.6}, "Pd 4d": {"electrons_per_atom": 9.3, "centre_eV": -3.73, "lower_mark_eV": -5.4, "upper_mark_eV": -1.2}}, "states_at_the_fermi_level_per_eV_per_atom": 0.87, "mean_states_per_eV_per_atom_in_ranges_from_the_fermi_level": {"−1.5 to 0 eV": 1.68, "−0.3 to 0 eV": 1.15, "0 to 0.3 eV": 0.78, "0 to 1.5 eV": 1.03}, "shares_at_the_fermi_level_percent": {"Ni 3d": 48, "V 3d": 24, "Pd 4d": 17, "the rest": 11}, "states_at_the_fermi_level_per_eV_per_atom_of_its_element": {"V 3d": 1.26, "Ni 3d": 0.84, "Pd 4d": 0.45}}, "ground_state": {"method": "r²SCAN", "program": "our DFT code", "energy_above_hull_meV_per_atom": 67, "magnetic_order": "ferrimagnetic", "kind_of_order_is_decided_in_this_method": false}, "notes_on_the_results": {"notes": ["Within 1.5 eV of the Fermi level the density of states, per eV and atom and averaged over about 0.1 eV, is highest (2.54) at −1.10 eV. It stays above half of that from −2.73 to −0.73 eV, which reaches beyond those 1.5 eV. Within 1.5 eV of the Fermi level it is lowest (0.48) at the upper end of that range.", "The remaining notes are on the crystal's structure and ground state.", "The magnetic order is undecided, since the lowest states are too close to rank with confidence. DFT often gives a metal weak moments that the real one lacks, so this one's may not be real."]}, "run_times": {"this_property": ["Our DFT code, r²SCAN single point with density of states (6 atoms, 10×10×10 k-mesh, 6,498-point k-mesh for the density of states, spin-polarised): 71 s on 16 vCPUs (AMD EPYC)."]}}